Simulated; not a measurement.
{"material": "Au(001) on C(110) (diamond structure)", "family": "metal films on covalent crystals", "design": {"metal": "Au(001)", "substrate": "diamond(110)"}, "interface": "Au(001) on C(110) (diamond structure)", "metal_structure": "fcc", "model": "A clean film on a clean face, at 0 K. It is strained to a common cell with at least six of its atoms to a layer, and never to a smaller one or a multiple of that, even where the two lattices match, so it usually meets the face at many different sites. The work of adhesion is the work to part them, or twice the metal's surface energy if that is less. The contact angle follows from it by the Young–Dupré equation.", "method": "r²SCAN+rVV10 with PAW at 450 eV, in the DFT code. The learned potential PET-MAD searched for the face's reconstruction and the film's placing, and DFT relaxed the lowest that it found, with the ceramic's lower half held and the film's outer layers rigid. There is no dipole correction. The metal's surface energy is for the film's own strain, by r²SCAN+rVV10, with its own PAW datasets and a smooth cutoff centred on 420 eV. The crystal was strained in the plane as the film is, and its planes' spacing was relaxed. A slab of eight such planes, with one cell in the plane and so no room to reconstruct, was relaxed, and counted from that crystal. With no strain that method gives 1.38 J/m², against 1.39 at 450 eV in the DFT code. Each material's crystal, the ceramic's surface energy and an insulator's band edges were calculated once beforehand, and aren't among this design's timed runs. The crystals and edges are from the DFT code, and a surface energy whose method isn't given above is from the DFT code.", "check_against_measurements": {"summary": "This method failed its check. The work of adhesion was compared with published wetting, mostly read at second hand. Nearly all is of liquid drops, whose works were divided by 0.78, the median ratio of the liquids' measured tensions to the calculated surface energies. On 27 pairs, changes were 0.65 J/m² off, where 0.45 was allowed and predicting none gives 0.61, and the values were 0.7 J/m² too high on average, perhaps because the measured faces were oxidised. Changes of metal on one crystal were 0.44 off, against 0.70, and changes of crystal 0.92, against 0.36. The angle was not scored, and the height and the barrier are unchecked. Only six of the listed crystals were compared, and no film of Sb, Bi or a compound.", "properties": {}}, "caution": "Some of these results are doubtful; see the notes after them.", "work_of_adhesion_J_per_m2": 2.34, "work_to_part_J_per_m2": 2.34, "work_to_part_before_sides_relax_J_per_m2": 3.38, "work_to_part_by_PET_MAD_J_per_m2": 1.74, "given_back_as_sides_relax_J_per_m2": {"film": 0.3, "ceramic": 0.73}, "contact_angle_degrees": 54, "metal_surface_energy_J_per_m2": 1.48, "ceramic_surface_energy_mean_of_both_faces_J_per_m2": 5.98, "first_layer_above_highest_ceramic_atom_angstrom": 1.83, "first_layer_to_nearest_ceramic_atom": {"Au–C": {"least_angstrom": 2.15, "mean_angstrom": 2.22, "film_atoms": 6, "film_atoms_near_the_least": 6, "near_means_within_angstrom": 0.35}}, "in_the_top_angstrom_of_a_cell_of_the_bare_face": "4 C", "area_angstrom2": 53.7, "film_principal_strains": [0.0628, 0.002], "angle_as_laid_between_film_shortest_in_plane_bond_and_face_shortest_repeat_degrees": 35.3, "k_mesh": [4, 3, 1], "electron_barrier_with_HSE06_edges_eV": 3.82, "ceramic_HSE06_gap_on_its_mesh_eV": 5.34, "barrier_range_over_the_middle_atoms_eV": 0.16, "barrier_definition": "The bulk's HSE06 conduction edge, lined up on the electrostatic potential at the slab's middle atoms, less the slab's r²SCAN+rVV10 Fermi level. The range is the span of those atoms' line-ups. That span is between single sites of a thin, relaxed slab, and isn't the mean's error. In 173 test designs the innermost atoms alone moved the mean by at most about 0.25 eV.", "bulk_HSE06_and_r2SCAN_edges_seconds_on_16_CPUs": 7, "structure_relaxed_by_PET_MAD": {"cell_angstrom": [[5.032, 3.558, 0.0], [-5.032, 7.116, 0.0], [0.0, 0.0, 26.41]], "elements": ["C", "C", "C", "C", "C", "C", "C", "C", "C", "C", "C", "C", "C", "C", "C", "C", "C", "C", "C", "C", "C", "C", "C", "C", "C", "C", "C", "C", "C", "C", "C", "C", "C", "C", "C", "C", "C", "C", "C", "C", "C", "C", "C", "C", "C", "C", "C", "C", "C", "C", "C", "C", "C", "C", "C", "C", "C", "C", "C", "C", "C", "C", "C", "C", "C", "C", "C", "C", "C", "C", "C", "C", "C", "C", "C", "C", "C", "C", "C", "C", "C", "C", "C", "C", "Au", "Au", "Au", "Au", "Au", "Au", "Au", "Au", "Au", "Au", "Au", "Au", "Au", "Au", "Au", "Au", "Au", "Au", "Au", "Au", "Au", "Au", "Au", "Au"], "positions_angstrom": [[3.774, 2.775, 5.503], [-1.258, 2.775, 5.503], [-1.258, 6.333, 5.503], [1.258, 2.775, 5.503], [1.258, 6.333, 5.503], [-3.774, 6.333, 5.503], [-2.516, 7.011, 5.5], [2.516, 3.453, 5.5], [2.516, 7.011, 5.5], [0.0, 10.569, 5.5], [0.0, 3.453, 5.5], [0.0, 7.011, 5.5], [0.0, 0.923, 6.558], [0.0, 4.481, 6.558], [0.0, 8.039, 6.558], [-2.516, 8.039, 6.558], [2.516, 4.481, 6.558], [-2.516, 4.481, 6.558], [-1.258, 8.861, 6.558], [3.774, 5.303, 6.558], [-1.258, 5.303, 6.558], [1.258, 1.745, 6.558], [1.258, 5.303, 6.558], [1.258, 8.861, 6.558], [3.774, 2.672, 7.852], [-1.258, 2.672, 7.852], [-1.258, 6.23, 7.852], [1.258, 2.672, 7.852], [1.258, 6.23, 7.852], [-3.774, 6.23, 7.852], [-2.516, 7.113, 7.852], [2.516, 3.555, 7.852], [2.516, 7.113, 7.852], [0.0, 10.671, 7.852], [0.0, 3.555, 7.852], [0.0, 7.113, 7.852], [-0.0, 0.89, 9.108], [-0.0, 4.448, 9.108], [0.0, 8.006, 9.108], [-2.516, 8.006, 9.108], [2.516, 4.448, 9.108], [-2.516, 4.448, 9.108], [1.258, 1.779, 9.108], [1.258, 5.337, 9.108], [-3.774, 5.337, 9.108], [-1.258, 8.895, 9.108], [-1.258, 1.779, 9.108], [-1.258, 5.337, 9.108], [3.769, 2.667, 10.366], [-1.259, 2.675, 10.357], [-1.261, 6.231, 10.368], [1.264, 2.669, 10.385], [1.258, 6.226, 10.37], [-3.775, 6.23, 10.37], [-2.523, 7.115, 10.386], [2.516, 3.554, 10.37], [2.514, 7.117, 10.37], [0.004, 10.675, 10.366], [0.002, 3.554, 10.367], [-0.0, 7.11, 10.357], [0.002, 0.929, 11.627], [-0.01, 4.455, 11.625], [-0.008, 8.012, 11.602], [-2.522, 8.004, 11.692], [2.529, 4.457, 11.637], [-2.512, 4.486, 11.656], [1.262, 1.78, 11.692], [1.252, 5.299, 11.656], [1.242, 8.886, 11.637], [-1.263, 8.855, 11.628], [3.78, 5.33, 11.601], [-1.25, 5.33, 11.626], [3.802, 2.699, 12.788], [-1.262, 2.689, 12.806], [-1.226, 6.228, 12.86], [1.26, 2.788, 12.927], [1.263, 6.321, 12.793], [-3.824, 6.271, 12.856], [-2.52, 6.995, 12.933], [2.564, 3.512, 12.857], [2.508, 7.019, 12.793], [-0.031, 10.643, 12.788], [-0.034, 3.555, 12.86], [0.001, 7.095, 12.808], [-1.253, 11.83, 14.428], [0.004, 8.63, 14.427], [-3.141, 13.792, 14.977], [1.094, 13.12, 15.055], [2.675, 10.931, 15.047], [-0.622, 15.563, 14.554], [-1.028, 13.526, 16.872], [0.505, 11.009, 16.835], [2.292, 8.738, 16.837], [-3.544, 11.717, 16.844], [-1.807, 9.398, 16.89], [-0.237, 6.904, 16.858], [-1.471, 11.402, 18.86], [0.206, 9.03, 18.86], [-3.148, 13.774, 18.86], [1.045, 13.181, 18.86], [2.722, 10.809, 18.86], [-0.633, 15.553, 18.86], [-1.052, 13.478, 20.91], [0.625, 11.105, 20.91], [2.303, 8.733, 20.91], [-3.568, 11.698, 20.91], [-1.89, 9.326, 20.91], [-0.213, 6.954, 20.91]]}, "structure_relaxed_by_DFT": {"cell_angstrom": [[5.032, 3.558, 0.0], [-5.032, 7.116, 0.0], [0.0, 0.0, 26.41]], "elements": ["C", "C", "C", "C", "C", "C", "C", "C", "C", "C", "C", "C", "C", "C", "C", "C", "C", "C", "C", "C", "C", "C", "C", "C", "C", "C", "C", "C", "C", "C", "C", "C", "C", "C", "C", "C", "C", "C", "C", "C", "C", "C", "C", "C", "C", "C", "C", "C", "C", "C", "C", "C", "C", "C", "C", "C", "C", "C", "C", "C", "C", "C", "C", "C", "C", "C", "C", "C", "C", "C", "C", "C", "C", "C", "C", "C", "C", "C", "C", "C", "C", "C", "C", "C", "Au", "Au", "Au", "Au", "Au", "Au", "Au", "Au", "Au", "Au", "Au", "Au", "Au", "Au", "Au", "Au", "Au", "Au", "Au", "Au", "Au", "Au", "Au", "Au"], "positions_angstrom": [[3.774, 2.775, 5.503], [-1.258, 2.775, 5.503], [-1.258, 6.333, 5.503], [1.258, 2.775, 5.503], [1.258, 6.333, 5.503], [-3.774, 6.333, 5.503], [-2.516, 7.011, 5.5], [2.516, 3.453, 5.5], [2.516, 7.011, 5.5], [0.0, 10.569, 5.5], [0.0, 3.453, 5.5], [0.0, 7.011, 5.5], [0.0, 0.923, 6.558], [0.0, 4.481, 6.558], [0.0, 8.039, 6.558], [-2.516, 8.039, 6.558], [2.516, 4.481, 6.558], [-2.516, 4.481, 6.558], [-1.258, 8.861, 6.558], [3.774, 5.303, 6.558], [-1.258, 5.303, 6.558], [1.258, 1.745, 6.558], [1.258, 5.303, 6.558], [1.258, 8.861, 6.558], [3.774, 2.672, 7.852], [-1.258, 2.672, 7.852], [-1.258, 6.23, 7.852], [1.258, 2.672, 7.852], [1.258, 6.23, 7.852], [-3.774, 6.23, 7.852], [-2.516, 7.113, 7.852], [2.516, 3.555, 7.852], [2.516, 7.113, 7.852], [0.0, 10.671, 7.852], [0.0, 3.555, 7.852], [0.0, 7.113, 7.852], [0.0, 0.89, 9.108], [0.0, 4.448, 9.108], [0.0, 8.006, 9.108], [-2.516, 8.006, 9.108], [2.516, 4.448, 9.108], [-2.516, 4.448, 9.108], [1.258, 1.779, 9.108], [1.258, 5.337, 9.108], [-3.774, 5.337, 9.108], [-1.258, 8.895, 9.108], [-1.258, 1.779, 9.108], [-1.258, 5.337, 9.108], [3.77, 2.667, 10.364], [-1.258, 2.675, 10.356], [-1.261, 6.23, 10.366], [1.264, 2.67, 10.382], [1.259, 6.226, 10.372], [-3.774, 6.23, 10.368], [-2.522, 7.114, 10.382], [2.516, 3.554, 10.368], [2.515, 7.116, 10.372], [0.004, 10.674, 10.363], [0.003, 3.554, 10.366], [0.001, 7.109, 10.356], [0.002, 0.929, 11.622], [-0.009, 4.452, 11.622], [-0.006, 8.011, 11.597], [-2.521, 8.002, 11.685], [2.529, 4.457, 11.633], [-2.511, 4.484, 11.656], [1.263, 1.781, 11.685], [1.253, 5.3, 11.656], [1.244, 8.885, 11.633], [-1.26, 8.853, 11.622], [3.78, 5.33, 11.597], [-1.248, 5.331, 11.622], [3.803, 2.696, 12.765], [-1.26, 2.676, 12.798], [-1.226, 6.234, 12.847], [1.264, 2.783, 12.896], [1.26, 6.32, 12.789], [-3.82, 6.276, 12.835], [-2.522, 6.998, 12.896], [2.561, 3.506, 12.834], [2.515, 7.021, 12.787], [-0.03, 10.645, 12.766], [-0.031, 3.549, 12.848], [0.003, 7.107, 12.8], [-1.269, 11.802, 14.43], [0.022, 8.655, 14.436], [-3.144, 13.779, 14.941], [1.121, 13.117, 15.018], [2.663, 10.89, 15.017], [-0.628, 15.563, 14.538], [-1.022, 13.539, 16.789], [0.484, 11.003, 16.741], [2.277, 8.734, 16.749], [-3.538, 11.709, 16.751], [-1.782, 9.406, 16.784], [-0.24, 6.894, 16.788], [-1.472, 11.404, 18.71], [0.205, 9.032, 18.71], [-3.149, 13.776, 18.71], [1.044, 13.183, 18.71], [2.721, 10.811, 18.71], [-0.634, 15.555, 18.71], [-1.053, 13.48, 20.76], [0.624, 11.108, 20.76], [2.302, 8.736, 20.76], [-3.569, 11.701, 20.76], [-1.891, 9.329, 20.76], [-0.214, 6.957, 20.76]]}, "notes_on_the_results": {"warnings": ["To fit the cell, the film's area is enlarged by over 5%. The metal's surface energy is that strained film's. The comparison with measurements used unstrained ones, so it doesn't test this one.", "The work to part, the contact angle and any cap on the work of adhesion are the strained film's too. A thick film or a drop would shed the strain, and its values would need a less strained cell."]}, "run_times": ["search of a film's placings with PET-MAD (108 atoms): 59 s on 16 vCPUs (AMD EPYC).", "r²SCAN+rVV10 relaxation of a slab, 5 runs (24 to 108 atoms): 24 to 274 s each on 16 vCPUs (AMD EPYC, Intel Xeon).", "r²SCAN+rVV10 levels of a slab (108 atoms): 37 s on 16 vCPUs (AMD EPYC).", "r²SCAN+rVV10 relaxation of a metal's crystal and slab, 2 runs (8 atoms): 31 to 34 s each on 16 vCPUs (Intel Xeon)."]}